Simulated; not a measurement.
{"defect": "Al in place of Si", "place": "2.4 Å into the amorphous SiO₂ from interface 1, the metal face, (0001), of Al₀.₂₅Ga₀.₇₅N under SiO₂", "stack": "SiO₂ on the polar faces of Al₀.₂₅Ga₀.₇₅N", "series": ["Al on the Si site of amorphous SiO₂ in a stack of SiO₂ on the polar faces of Al₀.₂₅Ga₀.₇₅N, by its depth at interface 1, the metal face, (0001), of Al₀.₂₅Ga₀.₇₅N under SiO₂"], "model": "The clean cell has 266 atoms and is 11.5 × 11.5 Å in the plane. It repeats 12 Å of Al₀.₂₅Ga₀.₇₅N and 13 Å of amorphous SiO₂, with no vacuum. In the plane the Al₀.₂₅Ga₀.₇₅N has r²SCAN's lattice constant of GaN (a = 3.184 Å). About a quarter of each plane's cations are Al, at random, but its band edges are an ordered alloy's. The film is one small, fully bonded network of about 2.3 g/cm³, which stands in for the glass. Interface 1 has nine Ga–O and three Al–O bonds to the film. Interface 2 has seven N–Si and four N–Ga bonds to the film, with four Ga atoms in the film beside it. Both faces' bonding was chosen by counting electrons, to fill every bond and to offset the crystal's polarisation. The cell has one threefold Al atom and three threefold O atoms. The cell began with the bonds of a model of SiO₂ on the polar faces of GaN. That is one of 48 networks that were annealed by switching bonds under a model of springs, with six H atoms on chosen sorts of site. The learned potential PET-MAD relaxed the lowest, and r²SCAN chose among eight for a low energy, a clean gap, a small field in the channel and a usual density. The cell was aged until 47 anneals and pushes with PET-MAD proposed nothing that r²SCAN put 0.01 eV lower. r²SCAN then relaxed its atoms and its period. A real interface has many local structures, and this is only one.", "method": "Plane-wave PAW DFT in our DFT code, with waves that fade out about a cutoff of 510 eV and end at 561, the one k-point (¼, ¼, ¼) and 0.01 eV of Gaussian smearing. The meta-GGA r²SCAN and the screened hybrid HSE06 each relaxed all the atoms, at a fixed lattice. The learned potential PET-MAD, which knows no charge, relaxed 46 starts near this site and proposed 11 forms. Rough neutral single points, and then the relaxed states' orbitals, suggested which charges could be stable with the Fermi level between about -1.0 and 5.3 eV on HSE06's scale below. No charge past ±4 was tried, nor past ±2 in a cell that differs from the clean one only by an O atom or an added H. r²SCAN relaxed the likeliest forms, and some that were built by rule, with the charge +1, 0 or −1. In each charge that it held, it also relaxed any new form among the lowest two that another learned potential found from those forms and 32 or more distortions. That search had two rounds, whose starts and forms are counted together, repeats included. The second had more and other distortions, and handed up to twice as many forms to r²SCAN. HSE06 relaxed the lowest of them and further starts, with the charge +1, 0 or −1. Each charge's lowest state was then solved again, in every functional, with a free spin and a search for lower electronic states. A charge counts only if it stays at the defect. Its periodic images are removed by this study's own solution of Komsa and Pasquarello's model, with a Gaussian charge and a fitted dipole between layers of calculated permittivity, lined up at the far atoms. As a check, HSE06 relaxed each state again in a cell of twice the area, without that search. A layer's band edges are calculated apart, in the same functional on a k-mesh, and lined up by the potential at its inner atoms. They are the bulk material's, and lack a thin layer's confinement, though a monolayer's are those of the lone sheet. A crystal's have r²SCAN's shift from spin–orbit coupling, which nothing else has, and a glass's lie in the tails of its bands. No energy has vibrations or temperature.", "known_errors": "Against 10 measured levels of dangling bonds at Si and SiC under SiO₂, HSE06 was 0.58 eV off on average (28% of the gap). That failed our check, as it did no better between like cases than predicting no change. On Si its +1/0 levels were on average 0.31 eV too low (28%), and its 0/−1 levels 0.13 eV too high (12%). On SiC those of a C adatom over a second-layer C, which may not be the measured centre, were 2.01 eV too high (62%). On the hollow site, which was tried afterwards, its +1/0 level was 0.43 eV too low (13%), and its 0/−1 level 0.92 eV too high (28%). Against 46 measured levels of main-group defects in bulk crystals, placed in the middle of such stacks' channels, HSE06 gave a value for 43, and was 0.13 eV off on average (7% of the gap). That missed our marks, but beat predicting no change between like cases. Against 24 measured levels of transition metals placed likewise, HSE06 was 0.18 eV off on average (13% of the gap). That passed our check. Against 9 measured levels in insulators, which are less surely assigned, HSE06 gave a value for 7, and was 0.54 eV off on average (8% of the insulator's calculated gap), mostly too low. That missed our marks, but beat predicting no change between like cases. Against 36 measured valence offsets at insulators, HSE06 was 0.73 eV off on average (36% of their size), mostly too low. That missed our marks, but beat predicting no change between like cases. HSE06's isotropic hyperfine couplings were a median of 22% from 9 measured ones. That missed our marks, but beat predicting no change between like cases. This stack's HSE06 barrier for holes from Al₀.₂₅Ga₀.₇₅N into amorphous SiO₂, at its (0001) face, is 2.27 eV (70%) under one laboratory's measurement. A 4×4 k-mesh moved r²SCAN's formation energies of seven defects by up to 0.03 eV (about 1%) in a stack on Si that is 12 Å wide, and a Si vacancy's by 0.18 eV (about 5%) in one of 11 Å. The search for forms had one round unless the method says two, and it can miss a lower one, above all in a glass. After one round, a harder search put some charge over 0.1 eV lower in r²SCAN in 18 of 70 random defects, by 0.55 eV on average (19% of those formation energies) and up to 1.3. After two, a third round did so in 8 of 50 others, by 0.47 eV on average (23% of those formation energies) and up to 1.0. A state with fewer than two unpaired electrons had our DFT code's light search for lower electronic states, and its standard one lowered none of 180 such states. In 139 defects, VASP's r²SCAN levels on the same structures differed by 0.02 eV on average (0.8% of the first layer's HSE06 gap).", "notes": ["In charge +1 and 0 the atoms ended in different forms in HSE06 and r²SCAN, so part of their difference is one of structure.", "In HSE06's charge +1 the stack's own anions have bonded to each other (N126–O154), which takes two holes. A level that makes such a bond may be the stack's own, and the search reaches it beside only some defects.", "The defect may have further levels in its own layer's wider gap, since a charge whose orbital lies in the bands of Al₀.₂₅Ga₀.₇₅N can't be kept on it here."], "conventions": "Edges, levels and orbitals count from each functional's own valence edge of Al₀.₂₅Ga₀.₇₅N, where that layer comes nearest to the defect. A formation energy has the Fermi level there, and exchanges atoms with fcc Al and Si. A solid element has its r²SCAN structure, a dense k-mesh, and no spin unless it's Cr, Mn, Fe, Co or Ni. A hybrid's energy for a metal is a doubtful zero, as the program often warned there of an unstable state, and its search lowered Co and Ni by 0.1 to 0.3 eV an atom. Atoms keep their numbers in the clean stack. The near atoms' places count from the defect's centre, with z across the layers. Each is at its periodic image nearest that, so a bond may cross the cell's edge. An IAO charge is an atom's charge in our DFT code's intrinsic atomic orbitals. A distortion includes any shift of whole layers against each other, which so small a cell can exaggerate.", "the_site_in_the_clean_stack_in_HSE06": {"atoms": [{"atom": "Si178", "bonds_angstrom": ["O 1.601", "O 1.602", "O 1.618", "O 1.672"], "bond_angles_degrees": [100.1, 106.1, 107.1, 109.7, 114.5, 118.8], "iao_charge": 1.82}]}, "band_edges_eV": {"HSE06": {"Al₀.₂₅Ga₀.₇₅N": {"valence": 0.0, "conduction": 3.72}, "amorphous SiO₂": {"valence": -1.0, "conduction": 6.47}}, "HISS": {"Al₀.₂₅Ga₀.₇₅N": {"valence": 0.0, "conduction": 4.6}, "amorphous SiO₂": {"valence": -1.26, "conduction": 7.28}}, "TASK": {"Al₀.₂₅Ga₀.₇₅N": {"valence": 0.0, "conduction": 3.68}, "amorphous SiO₂": {"valence": -0.9, "conduction": 7.59}}, "r²SCAN": {"Al₀.₂₅Ga₀.₇₅N": {"valence": 0.0, "conduction": 2.9}, "amorphous SiO₂": {"valence": -0.74, "conduction": 5.62}}, "G₀W₀ from HSE06, in the bulk crystal, on HSE06's scale, with no like correction to the defect's levels": {"known_error": "G₀W₀'s edges aren't shown to be better than the hybrids'. It has no vertex terms or vibrations, its gap of Si is 1.41 eV, or 26% over the 1.12 measured at room temperature, and a start from r²SCAN made seven crystals' gaps 6 to 15% narrower.", "Al₀.₂₅Ga₀.₇₅N": {"valence": -0.83, "conduction": 3.65}}}, "lowest held charges as the Fermi level rises through the gap of Al₀.₂₅Ga₀.₇₅N": {"HSE06": ["+1", "0", "−1"], "HISS": ["+1", "−1"], "TASK": ["−1"], "r²SCAN": ["−1"]}, "charge_transition_levels": [{"charges": "+1/0", "eV": {"HSE06": 0.09, "HISS": 0.65, "TASK": -0.93, "r²SCAN": -0.68}, "against Al₀.₂₅Ga₀.₇₅N": {"in the gap": ["HSE06", "HISS"], "under the valence edge": ["TASK", "r²SCAN"]}, "in_HSE06": {"both_charges_can_be_the_lowest": true, "mass_weighted_distortion_angstrom_root_u": 13.3, "note": "The two charges differ in their bonds, so the distortion and any relaxation energy include that rebonding, which may have a barrier.", "from the edges of Al₀.₂₅Ga₀.₇₅N, eV": {"over_valence": 0.09, "under_conduction": 3.63}, "from the edges of amorphous SiO₂, eV": {"over_valence": 1.09, "under_conduction": 6.38}, "eV in a cell of twice the area": 0.15}}, {"charges": "0/−1", "eV": {"HSE06": 0.27, "HISS": 0.52, "TASK": -0.31, "r²SCAN": -0.35}, "against Al₀.₂₅Ga₀.₇₅N": {"in the gap": ["HSE06", "HISS"], "under the valence edge": ["TASK", "r²SCAN"]}, "in_HSE06": {"both_charges_can_be_the_lowest": true, "mass_weighted_distortion_angstrom_root_u": 3.6, "from the edges of Al₀.₂₅Ga₀.₇₅N, eV": {"over_valence": 0.27, "under_conduction": 3.45}, "from the edges of amorphous SiO₂, eV": {"over_valence": 1.28, "under_conduction": 6.2}, "at the fixed atoms of charge 0": {"vertical_level_eV": 1.72, "relaxation_energy_eV": 1.45}, "eV in a cell of twice the area": 0.25}}], "U = E(q+1) + E(q−1) − 2E(q), in eV, by q": {"0": {"HSE06": 0.18, "HISS": -0.13, "TASK": 0.62, "r²SCAN": 0.33}}, "charge_states": [{"charge": "+1", "formation_energy_eV": {"HSE06": 2.31, "HISS": 1.95, "r²SCAN": 2.98}, "in_HSE06": {"net_spin_moment_mu_B": 0, "atoms": [{"atom": "Al267", "bonds_angstrom": {"O223": 1.67, "O219": 1.68, "O263": 1.75, "O264": 2.065}, "bond_angles_degrees": [80.1, 104.1, 105.2, 111.0, 125.8, 130.0], "iao_charge": 1.43}, {"atom": "N126", "bonds_angstrom": {"O154": 1.511, "Al141": 1.843, "Al144": 1.876, "Ga111": 2.049}, "bond_angles_degrees": [69.5, 104.4, 107.1, 111.9, 129.0, 134.7], "iao_charge": -0.65, "iao_charge_in_the_clean_stack": -1.0}, {"atom": "Ga142", "bonds_angstrom": {"N121": 1.898, "N135": 1.902, "O154": 1.907, "O153": 2.075}, "bond_angles_degrees": [83.4, 101.4, 103.8, 114.9, 119.6, 130.7], "iao_charge": 1.08, "iao_charge_in_the_clean_stack": 0.99}], "new_bonds_angstrom": {"N126–O154": 1.51, "Ga142–O153": 2.07, "O219–Al267": 1.68, "O223–Al267": 1.67, "O263–Al267": 1.75, "O264–Al267": 2.07}, "broken_bonds_angstrom": {"N126–Ga142": 2.76}, "largest_move_of_a_host_atom_angstrom": {"within 5 Å": 1.03, "beyond": 0.45}, "included_correction_for_periodic_images_eV": 0.06, "near_atoms_angstrom": {"Al267": [0.37, -0.06, 0.99], "O263": [1.27, 0.94, -0.12], "O219": [0.53, -1.63, 0.41], "O223": [-1.19, 0.22, 1.51], "O154": [-0.65, 0.09, -2.47], "O264": [1.54, 0.99, 2.33], "Si181": [2.32, 1.6, 0.92], "Si197": [1.24, -3.05, 0.41], "Al144": [1.19, -0.03, -3.12], "Si203": [-2.24, -0.05, 2.67], "Ga142": [-2.18, 1.17, -2.83], "N126": [-0.43, -0.8, -3.67], "O229": [2.01, -3.26, -1.01], "O245": [2.25, 3.19, 0.92], "O250": [2.15, -3.07, 1.78], "O218": [-2.07, -1.52, 3.38], "Al141": [-1.06, -2.51, -3.39], "O153": [-3.09, 2.64, -1.69], "O224": [-1.98, 1.11, 3.77], "N121": [-1.4, 2.65, -3.72], "N135": [-3.64, 0.25, -3.63], "Ga111": [-0.57, -0.54, -5.7]}}, "change of HSE06's formation energy in a cell of twice the area, eV": -0.04}, {"charge": "0", "formation_energy_eV": {"HSE06": 2.4, "HISS": 2.6, "r²SCAN": 2.3}, "in_HSE06": {"net_spin_moment_mu_B": 1, "atoms": [{"atom": "Al267", "bonds_angstrom": {"O263": 1.697, "O223": 1.709, "O154": 1.792, "O219": 1.803}, "bond_angles_degrees": [98.8, 100.4, 103.2, 105.5, 121.4, 125.0], "iao_charge": 1.4}, {"atom": "O229", "bonds_angstrom": {"Si197": 1.658, "Ga143": 1.958}, "bond_angles_degrees": [152.0], "iao_charge": -0.63, "iao_charge_in_the_clean_stack": -0.88}, {"atom": "O219", "bonds_angstrom": {"Si197": 1.618, "Al267": 1.803}, "bond_angles_degrees": [149.0], "iao_charge": -0.73, "iao_charge_in_the_clean_stack": -0.93}], "new_bonds_angstrom": {"O154–Al267": 1.79, "O219–Al267": 1.8, "O223–Al267": 1.71, "O263–Al267": 1.7}, "largest_move_of_a_host_atom_angstrom": {"within 5 Å": 0.23, "beyond": 0.13}, "hirshfeld_spins": {"O229": 0.49, "O219": 0.41}, "hyperfine_couplings_MHz": [{"atom": "O229", "isotope": "O-17", "isotropic": -40.3, "principal_values": [-210.3, 44.1, 45.3]}, {"atom": "O219", "isotope": "O-17", "isotropic": -41.6, "principal_values": [-190.7, 32.4, 33.6]}, {"atom": "Si197", "isotope": "Si-29", "isotropic": 39.1, "principal_values": [38.4, 38.7, 40.3]}, {"atom": "O223", "isotope": "O-17", "isotropic": -7.9, "principal_values": [-22.6, -0.6, -0.6]}], "localised_orbitals": [{"eV": 0.89, "spin": "down", "filling": 0.0, "share_on_the_near_atoms": 0.94, "largest_shares": {"O229": 0.46, "O219": 0.4}}], "included_correction_for_periodic_images_eV": 0.0, "near_atoms_angstrom": {"Al267": [0.0, 0.0, 0.0], "O263": [1.53, 0.72, 0.19], "O223": [-1.16, 0.05, 1.25], "O154": [-0.31, 0.45, -1.71], "O219": [0.31, -1.77, -0.09], "Si181": [2.47, 1.55, 1.15], "Al144": [0.96, -0.01, -3.05], "Si203": [-2.09, -0.03, 2.55], "Si197": [1.13, -3.07, 0.43], "O264": [2.01, 1.21, 2.67], "Ga142": [-1.74, 0.67, -3.08], "O229": [1.94, -3.11, -1.01], "O250": [2.03, -2.86, 1.76], "N126": [-0.59, -0.7, -3.88], "O245": [2.29, 3.15, 0.91], "O224": [-1.63, 1.12, 3.62], "O218": [-2.01, -1.49, 3.32], "Ga143": [2.0, -3.12, -2.97]}}, "change of HSE06's formation energy in a cell of twice the area, eV": 0.03, "higher_forms_without_the_electronic_search": {"HSE06": [{"eV_higher": 0.19, "net_spin_moment_mu_B": 1, "new_bonds_angstrom": {"Ga142–O153": 2.14, "O154–Al267": 1.87, "O219–Al267": 1.73, "O223–Al267": 1.7, "O263–Al267": 1.72}, "broken_bonds_angstrom": {"N126–Ga142": 2.86}}]}}, {"charge": "−1", "formation_energy_eV": {"HSE06": 2.67, "HISS": 3.12, "r²SCAN": 1.95}, "in_HSE06": {"net_spin_moment_mu_B": 0, "atoms": [{"atom": "Al267", "bonds_angstrom": {"O263": 1.715, "O223": 1.719, "O219": 1.73, "O154": 1.826}, "bond_angles_degrees": [95.9, 101.9, 106.7, 110.3, 117.9, 122.0], "iao_charge": 1.38}], "new_bonds_angstrom": {"O154–Al267": 1.83, "O219–Al267": 1.73, "O223–Al267": 1.72, "O263–Al267": 1.72}, "largest_move_of_a_host_atom_angstrom": {"within 5 Å": 0.31, "beyond": 0.11}, "included_correction_for_periodic_images_eV": 0.15, "near_atoms_angstrom": {"Al267": [0.0, -0.1, -0.01], "O263": [1.53, 0.66, 0.17], "O223": [-1.14, 0.09, 1.26], "O154": [-0.32, 0.53, -1.7], "O219": [0.3, -1.77, -0.3], "Si181": [2.44, 1.51, 1.14], "Al144": [0.97, -0.02, -2.99], "Si197": [1.13, -3.05, 0.2], "Si203": [-2.07, -0.02, 2.54], "O264": [1.99, 1.18, 2.66], "Ga142": [-1.72, 0.68, -3.05], "O250": [2.01, -2.82, 1.62], "O245": [2.22, 3.1, 0.9], "N126": [-0.58, -0.72, -3.84], "O224": [-1.63, 1.12, 3.64], "O218": [-2.01, -1.47, 3.32], "O229": [2.06, -3.48, -1.06]}}, "change of HSE06's formation energy in a cell of twice the area, eV": 0.01}], "to_add_to_HSE06's_formation_energies_eV": {"with Si from amorphous SiO₂ that is in equilibrium with the element O": -8.58}, "agreement_of_the_functionals": {"formation_energies_of_one_sign": "3 of 3"}, "run_times": ["r²SCAN relaxation in our DFT code (266 atoms): 43 s on 16 vCPUs (AMD EPYC).", "search of the defect's forms with the learned potential PET-MAD, 2 runs (266 atoms): 182 to 244 s each on 16 vCPUs (Intel Xeon).", "r²SCAN single point with a search for lower states in our DFT code (266 atoms): 146 s on 16 vCPUs (AMD EPYC).", "r²SCAN rough single points on the proposed forms in our DFT code, 3 runs (266 atoms): 47 to 168 s each on 16 vCPUs (AMD EPYC 9755).", "r²SCAN relaxation in our DFT code, 14 runs (266 atoms): 12 to 30 s each on one H100.", "relaxations with a learned potential, and not DFT, 6 runs (266 atoms): 4 to 16 s each on one shared H100.", "r²SCAN single point with a search for lower states in our DFT code, 3 runs (266 atoms): 13 to 15 s each on one H100.", "HSE06 relaxation in our DFT code, 9 runs (266 to 532 atoms): 25 to 94 s each on one H100.", "HSE06 single point with a search for lower states in our DFT code (266 atoms): 35 s on one H200.", "HSE06 single point with a search for lower states in our DFT code, 4 runs (266 atoms): 38 to 57 s each on one H100.", "HISS single point with a search for lower states in our DFT code, 4 runs (266 atoms): 53 to 73 s each on one H100.", "TASK single point with a search for lower states in our DFT code, 3 runs (266 atoms): 13 to 17 s each on one H100.", "TASK single point with a search for lower states in our DFT code (266 atoms): 122 s on 16 vCPUs (AMD EPYC).", "HSE06 relaxation in our DFT code (532 atoms): 41 s on one H200."]}